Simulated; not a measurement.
{"series": "The ions of Ru(CO)2X, in the gas", "what_changes": "the ligand X", "about": "These values are gathered from the members' own records, and the series may have further members that aren't given here. A pair of members is compared in the methods that have both. The methods disagree on it if two put it in opposite orders, each by more than any stated margin, and it's otherwise too close to tell if one is within that margin. Signs are counted likewise. A percentage is null where the mean size is within the margin. Agreement between methods doesn't show that they're right.", "quantities": [{"quantity": "the vertical ionisation energy, in eV", "methods_and_checks": ["Single points in PySCF, in a triple-zeta basis with diffuse functions (quadruple zeta for CCSD(T)), on ωB97X-D3(BJ) structures, with a shared spin–orbit shift and, unless the value is vertical, zero-point energy. A member may never have been made. The check that follows covers only the members that are marked as within it. On 24 measured vertical ionisation energies of transition metals' compounds (d⁰ and d¹⁰ halides and oxides, metallocenes and two carbonyls), ωB97M-V is off by a mean of 0.22 eV (2.3%), which passes the limit of 5% that was set beforehand, as do its trends."], "members": [{"member": "RuCp(CO)2 (X = Cp)", "ωB97M-V": 7.17, "PBE0-D3(BJ)": 7.25, "r²SCAN-D4": 7.28, "B2GP-PLYP-D3(BJ)": 7.18}, {"member": "Ru(EtCp)(CO)2 (X = EtCp, ethylcyclopentadienyl)", "ωB97M-V": 6.94, "PBE0-D3(BJ)": 7.01, "r²SCAN-D4": 7.03, "B2GP-PLYP-D3(BJ)": 6.93}, {"member": "Ru(allyl)(CO)2 (X = allyl, allyl)", "ωB97M-V": 8.35, "PBE0-D3(BJ)": 8.44, "r²SCAN-D4": 8.56, "B2GP-PLYP-D3(BJ)": 8.61, "CCSD(T)": 8.45}, {"member": "RuH(CO)2 (X = H)", "ωB97M-V": 8.12, "PBE0-D3(BJ)": 8.23, "r²SCAN-D4": 8.38, "B2GP-PLYP-D3(BJ)": 8.31, "CCSD(T)": 8.17}, {"member": "RuMe(CO)2 (X = Me)", "ωB97M-V": 8.64, "PBE0-D3(BJ)": 8.72, "r²SCAN-D4": 8.8, "B2GP-PLYP-D3(BJ)": 8.88, "CCSD(T)": 8.74}, {"member": "RuEt(CO)2 (X = Et)", "note": "RuEt(CO)2 has 1 further Ru–H contact at a bonding distance (1.87 Å).", "ωB97M-V": 8.34, "PBE0-D3(BJ)": 8.43, "r²SCAN-D4": 8.54, "B2GP-PLYP-D3(BJ)": 8.6, "CCSD(T)": 8.44}, {"member": "RuF(CO)2 (X = F)", "ωB97M-V": 9.77, "PBE0-D3(BJ)": 9.85, "r²SCAN-D4": 9.85, "B2GP-PLYP-D3(BJ)": 10.08, "CCSD(T)": 9.92}, {"member": "RuBr(CO)2 (X = Br)", "ωB97M-V": 9.29, "PBE0-D3(BJ)": 9.25, "r²SCAN-D4": 9.23, "B2GP-PLYP-D3(BJ)": 9.34, "CCSD(T)": 9.35}, {"member": "RuI(CO)2 (X = I)", "ωB97M-V": 8.76, "PBE0-D3(BJ)": 8.76, "r²SCAN-D4": 8.74, "B2GP-PLYP-D3(BJ)": 8.85, "CCSD(T)": 8.81}, {"member": "Ru(acac)(CO)2 (X = acac, acetylacetonato)", "ωB97M-V": 8.36, "PBE0-D3(BJ)": 8.2, "r²SCAN-D4": 8.12, "B2GP-PLYP-D3(BJ)": 8.36}, {"member": "Ru(Me-amd)(CO)2 (X = Me-amd, N,N'-dimethylacetamidinato)", "ωB97M-V": 7.29, "PBE0-D3(BJ)": 7.21, "r²SCAN-D4": 7.15, "B2GP-PLYP-D3(BJ)": 7.53}], "agreement": {"margin": 0.05, "all methods": {"on_each_member's_sign": {"agree": 11, "disagree": 0}, "on_each_pair's_order": {"agree": 49, "disagree": 3, "too_close_to_tell": 3}}, "PBE0-D3(BJ) against ωB97M-V": {"on_each_member's_sign": {"agree": 11, "disagree": 0}, "on_each_pair's_order": {"agree": 49, "disagree": 0, "too_close_to_tell": 6}, "mean_difference": 0.0291, "mean_absolute_difference_as_percent_of_the_mean_size": 1.0, "mean_absolute_difference_in_changes_between_members_as_percent_of_their_mean_size": 9.2}, "r²SCAN-D4 against ωB97M-V": {"on_each_member's_sign": {"agree": 11, "disagree": 0}, "on_each_pair's_order": {"agree": 49, "disagree": 3, "too_close_to_tell": 3}, "mean_difference": 0.0591, "mean_absolute_difference_as_percent_of_the_mean_size": 1.7, "mean_absolute_difference_in_changes_between_members_as_percent_of_their_mean_size": 18.0}, "B2GP-PLYP-D3(BJ) against ωB97M-V": {"on_each_member's_sign": {"agree": 11, "disagree": 0}, "on_each_pair's_order": {"agree": 50, "disagree": 0, "too_close_to_tell": 5}, "mean_difference": 0.149, "mean_absolute_difference_as_percent_of_the_mean_size": 1.8, "mean_absolute_difference_in_changes_between_members_as_percent_of_their_mean_size": 14.0}, "CCSD(T) against ωB97M-V": {"on_each_member's_sign": {"agree": 7, "disagree": 0}, "on_each_pair's_order": {"agree": 20, "disagree": 0, "too_close_to_tell": 1}, "mean_difference": 0.0871, "mean_absolute_difference_as_percent_of_the_mean_size": 1.0, "mean_absolute_difference_in_changes_between_members_as_percent_of_their_mean_size": 6.1}}}, {"quantity": "the adiabatic ionisation energy, in eV", "methods_and_checks": ["Single points in PySCF, in a triple-zeta basis with diffuse functions (quadruple zeta for CCSD(T)), on ωB97X-D3(BJ) structures, with a shared spin–orbit shift and, unless the value is vertical, zero-point energy. A member may never have been made. Each ion has the lowest form that any start reached. Other isomers weren't searched for, and may lie lower. The check that follows covers only the members that are marked as within it. On 23 measured adiabatic ionisation energies of transition metals' compounds (small oxides, carbonyls, Cp compounds and three monofluorides), ωB97M-V is off by a mean of 0.22 eV (2.9%), which passes the limit of 5% that was set beforehand, as do its trends."], "members": [{"member": "RuCp(CO)2 (X = Cp)", "ωB97M-V": 6.78, "PBE0-D3(BJ)": 6.94, "r²SCAN-D4": 7.06, "B2GP-PLYP-D3(BJ)": 6.89}, {"member": "Ru(EtCp)(CO)2 (X = EtCp, ethylcyclopentadienyl)", "note": "Ru(EtCp)(CO)2⁺ has 1 new Ru–H contact at a bonding distance (2.02 Å). So this value isn't comparable with an intact ion's.", "ωB97M-V": 6.53, "PBE0-D3(BJ)": 6.68, "r²SCAN-D4": 6.78, "B2GP-PLYP-D3(BJ)": 6.61}, {"member": "Ru(allyl)(CO)2 (X = allyl, allyl)", "ωB97M-V": 7.23, "PBE0-D3(BJ)": 7.31, "r²SCAN-D4": 7.33, "B2GP-PLYP-D3(BJ)": 7.26, "CCSD(T)": 7.2}, {"member": "RuH(CO)2 (X = H)", "ωB97M-V": 7.34, "PBE0-D3(BJ)": 7.43, "r²SCAN-D4": 7.46, "B2GP-PLYP-D3(BJ)": 7.41, "CCSD(T)": 7.33}, {"member": "RuMe(CO)2 (X = Me)", "ωB97M-V": 7.14, "PBE0-D3(BJ)": 7.2, "r²SCAN-D4": 7.21, "B2GP-PLYP-D3(BJ)": 7.16, "CCSD(T)": 7.12}, {"member": "RuEt(CO)2 (X = Et)", "note": "RuEt(CO)2 has 1 further Ru–H contact at a bonding distance (1.87 Å).", "ωB97M-V": 6.99, "PBE0-D3(BJ)": 7.06, "r²SCAN-D4": 7.07, "B2GP-PLYP-D3(BJ)": 7.01, "CCSD(T)": 6.96}, {"member": "RuF(CO)2 (X = F)", "note": "The triplet of RuF(CO)2⁺ lies too close to its singlet to be sure of its spin.", "ωB97M-V": 8.96, "PBE0-D3(BJ)": 9.22, "r²SCAN-D4": 9.28, "B2GP-PLYP-D3(BJ)": 9.38, "CCSD(T)": 9.22}, {"member": "RuBr(CO)2 (X = Br)", "ωB97M-V": 8.58, "PBE0-D3(BJ)": 8.7, "r²SCAN-D4": 8.73, "B2GP-PLYP-D3(BJ)": 8.71, "CCSD(T)": 8.65}, {"member": "RuI(CO)2 (X = I)", "ωB97M-V": 8.34, "PBE0-D3(BJ)": 8.41, "r²SCAN-D4": 8.41, "B2GP-PLYP-D3(BJ)": 8.32, "CCSD(T)": 8.3}, {"member": "Ru(acac)(CO)2 (X = acac, acetylacetonato)", "ωB97M-V": 7.49, "PBE0-D3(BJ)": 7.55, "r²SCAN-D4": 7.53, "B2GP-PLYP-D3(BJ)": 7.71}, {"member": "Ru(Me-amd)(CO)2 (X = Me-amd, N,N'-dimethylacetamidinato)", "note": "The methods disagree on the spin of Ru(Me-amd)(CO)2⁺: the triplet is lower in PBE0-D3(BJ), by up to 0.02 eV. The relaxed Ru(Me-amd)(CO)2⁺ is taken as the singlet in every method.", "ωB97M-V": 7.03, "PBE0-D3(BJ)": 7.07, "r²SCAN-D4": 7.06, "B2GP-PLYP-D3(BJ)": 7.12}], "agreement": {"margin": 0.05, "all methods": {"on_each_member's_sign": {"agree": 11, "disagree": 0}, "on_each_pair's_order": {"agree": 51, "disagree": 0, "too_close_to_tell": 4}}, "PBE0-D3(BJ) against ωB97M-V": {"on_each_member's_sign": {"agree": 11, "disagree": 0}, "on_each_pair's_order": {"agree": 54, "disagree": 0, "too_close_to_tell": 1}, "mean_difference": 0.105, "mean_absolute_difference_as_percent_of_the_mean_size": 1.4, "mean_absolute_difference_in_changes_between_members_as_percent_of_their_mean_size": 7.7}, "r²SCAN-D4 against ωB97M-V": {"on_each_member's_sign": {"agree": 11, "disagree": 0}, "on_each_pair's_order": {"agree": 52, "disagree": 0, "too_close_to_tell": 3}, "mean_difference": 0.137, "mean_absolute_difference_as_percent_of_the_mean_size": 1.8, "mean_absolute_difference_in_changes_between_members_as_percent_of_their_mean_size": 12.8}, "B2GP-PLYP-D3(BJ) against ωB97M-V": {"on_each_member's_sign": {"agree": 11, "disagree": 0}, "on_each_pair's_order": {"agree": 53, "disagree": 0, "too_close_to_tell": 2}, "mean_difference": 0.106, "mean_absolute_difference_as_percent_of_the_mean_size": 1.5, "mean_absolute_difference_in_changes_between_members_as_percent_of_their_mean_size": 14.3}, "CCSD(T) against ωB97M-V": {"on_each_member's_sign": {"agree": 7, "disagree": 0}, "on_each_pair's_order": {"agree": 21, "disagree": 0}, "mean_difference": 0.0286, "mean_absolute_difference_as_percent_of_the_mean_size": 0.8, "mean_absolute_difference_in_changes_between_members_as_percent_of_their_mean_size": 11.3}}}, {"quantity": "the adiabatic electron affinity, in eV", "methods_and_checks": ["Single points in PySCF, in a triple-zeta basis with diffuse functions (quadruple zeta for CCSD(T)), on ωB97X-D3(BJ) structures, with a shared spin–orbit shift and, unless the value is vertical, zero-point energy. A member may never have been made. Each ion has the lowest form that any start reached. Other isomers weren't searched for, and may lie lower. The check that follows covers only the members that are marked as within it. On 36 measured adiabatic electron affinities of transition metals' compounds (mostly oxides and carbonyls, with only two halides), ωB97M-V is off by a mean of 0.20 eV (9.8%), which passes the limit of 12% that was set beforehand, as do its trends."], "members": [{"member": "RuCp(CO)2 (X = Cp)", "ωB97M-V": 1.72, "PBE0-D3(BJ)": 1.77, "r²SCAN-D4": 1.86, "B2GP-PLYP-D3(BJ)": 2.15}, {"member": "Ru(EtCp)(CO)2 (X = EtCp, ethylcyclopentadienyl)", "ωB97M-V": 1.69, "PBE0-D3(BJ)": 1.73, "r²SCAN-D4": 1.81, "B2GP-PLYP-D3(BJ)": 2.11}, {"member": "Ru(allyl)(CO)2 (X = allyl, allyl)", "note": "ωB97M-V is 0.41 eV from CCSD(T) for this value, so the main value is unsure.", "ωB97M-V": 1.54, "PBE0-D3(BJ)": 1.67, "r²SCAN-D4": 1.82, "B2GP-PLYP-D3(BJ)": 2.19, "CCSD(T)": 1.95}, {"member": "RuH(CO)2 (X = H)", "note": "ωB97M-V is 0.46 eV from CCSD(T) for this value, so the main value is unsure.", "ωB97M-V": 1.52, "PBE0-D3(BJ)": 1.67, "r²SCAN-D4": 1.84, "B2GP-PLYP-D3(BJ)": 2.2, "CCSD(T)": 1.98}, {"member": "RuMe(CO)2 (X = Me)", "note": "ωB97M-V is 0.46 eV from CCSD(T) for this value, so the main value is unsure.", "ωB97M-V": 1.76, "PBE0-D3(BJ)": 1.87, "r²SCAN-D4": 1.98, "B2GP-PLYP-D3(BJ)": 2.41, "CCSD(T)": 2.22}, {"member": "RuEt(CO)2 (X = Et)", "note": "RuEt(CO)2 has 1 further Ru–H contact at a bonding distance (1.87 Å). ωB97M-V is 0.44 eV from CCSD(T) for this value, so the main value is unsure.", "ωB97M-V": 1.5, "PBE0-D3(BJ)": 1.61, "r²SCAN-D4": 1.75, "B2GP-PLYP-D3(BJ)": 2.15, "CCSD(T)": 1.94}, {"member": "RuF(CO)2 (X = F)", "note": "ωB97M-V is 0.40 eV from CCSD(T) for this value, so the main value is unsure.", "ωB97M-V": 2.37, "PBE0-D3(BJ)": 2.46, "r²SCAN-D4": 2.54, "B2GP-PLYP-D3(BJ)": 2.99, "CCSD(T)": 2.77}, {"member": "RuBr(CO)2 (X = Br)", "note": "ωB97M-V is 0.40 eV from CCSD(T) for this value, so the main value is unsure.", "ωB97M-V": 2.56, "PBE0-D3(BJ)": 2.64, "r²SCAN-D4": 2.73, "B2GP-PLYP-D3(BJ)": 3.16, "CCSD(T)": 2.96}, {"member": "RuI(CO)2 (X = I)", "note": "ωB97M-V is 0.38 eV from CCSD(T) for this value, so the main value is unsure.", "ωB97M-V": 2.6, "PBE0-D3(BJ)": 2.67, "r²SCAN-D4": 2.76, "B2GP-PLYP-D3(BJ)": 3.17, "CCSD(T)": 2.98}, {"member": "Ru(acac)(CO)2 (X = acac, acetylacetonato)", "ωB97M-V": 1.74, "PBE0-D3(BJ)": 1.83, "r²SCAN-D4": 1.99, "B2GP-PLYP-D3(BJ)": 2.39}, {"member": "Ru(Me-amd)(CO)2 (X = Me-amd, N,N'-dimethylacetamidinato)", "ωB97M-V": 1.51, "PBE0-D3(BJ)": 1.56, "r²SCAN-D4": 1.73, "B2GP-PLYP-D3(BJ)": 2.15}], "agreement": {"margin": 0.05, "all methods": {"on_each_member's_sign": {"agree": 11, "disagree": 0}, "on_each_pair's_order": {"agree": 35, "disagree": 2, "too_close_to_tell": 18}}, "PBE0-D3(BJ) against ωB97M-V": {"on_each_member's_sign": {"agree": 11, "disagree": 0}, "on_each_pair's_order": {"agree": 43, "disagree": 0, "too_close_to_tell": 12}, "mean_difference": 0.0882, "mean_absolute_difference_as_percent_of_the_mean_size": 4.7, "mean_absolute_difference_in_changes_between_members_as_percent_of_their_mean_size": 8.9}, "r²SCAN-D4 against ωB97M-V": {"on_each_member's_sign": {"agree": 11, "disagree": 0}, "on_each_pair's_order": {"agree": 39, "disagree": 0, "too_close_to_tell": 16}, "mean_difference": 0.209, "mean_absolute_difference_as_percent_of_the_mean_size": 11.2, "mean_absolute_difference_in_changes_between_members_as_percent_of_their_mean_size": 16.0}, "B2GP-PLYP-D3(BJ) against ωB97M-V": {"on_each_member's_sign": {"agree": 11, "disagree": 0}, "on_each_pair's_order": {"agree": 35, "disagree": 2, "too_close_to_tell": 18}, "mean_difference": 0.596, "mean_absolute_difference_as_percent_of_the_mean_size": 32.0, "mean_absolute_difference_in_changes_between_members_as_percent_of_their_mean_size": 20.0}, "CCSD(T) against ωB97M-V": {"on_each_member's_sign": {"agree": 7, "disagree": 0}, "on_each_pair's_order": {"agree": 17, "disagree": 0, "too_close_to_tell": 4}, "mean_difference": 0.421, "mean_absolute_difference_as_percent_of_the_mean_size": 21.3, "mean_absolute_difference_in_changes_between_members_as_percent_of_their_mean_size": 6.4}}}, {"quantity": "the peak of the total cross section for ionisation by electrons, in Å²", "methods_and_checks": ["The binary-encounter-Bethe (BEB) model, on PySCF's Hartree–Fock orbitals with its threshold moved to DFT's ionisation energy, or on G₀W₀'s levels from ωB97X-D3(BJ). Both have core potentials beyond Ne. On 1 measured peak cross section of a transition metal's compound, BEB on Hartree–Fock's levels is off by 0.30 Å² (2.0%), but that is too few to judge."], "members": [{"member": "RuCp(CO)2 (X = Cp)", "BEB on Hartree–Fock's levels": 20.3, "BEB on G₀W₀'s levels": 24.1}, {"member": "Ru(EtCp)(CO)2 (X = EtCp, ethylcyclopentadienyl)", "BEB on Hartree–Fock's levels": 25.2, "BEB on G₀W₀'s levels": 29.9}, {"member": "Ru(allyl)(CO)2 (X = allyl, allyl)", "BEB on Hartree–Fock's levels": 17.8, "BEB on G₀W₀'s levels": 20.7}, {"member": "RuH(CO)2 (X = H)", "BEB on Hartree–Fock's levels": 11.8, "BEB on G₀W₀'s levels": 13.5}, {"member": "RuMe(CO)2 (X = Me)", "BEB on Hartree–Fock's levels": 13.5, "BEB on G₀W₀'s levels": 16.0}, {"member": "RuEt(CO)2 (X = Et)", "note": "RuEt(CO)2 has 1 further Ru–H contact at a bonding distance (1.87 Å).", "BEB on Hartree–Fock's levels": 15.9, "BEB on G₀W₀'s levels": 18.9}, {"member": "RuF(CO)2 (X = F)", "BEB on Hartree–Fock's levels": 10.4, "BEB on G₀W₀'s levels": 12.6}, {"member": "RuBr(CO)2 (X = Br)", "BEB on Hartree–Fock's levels": 13.5, "BEB on G₀W₀'s levels": 15.8}, {"member": "RuI(CO)2 (X = I)", "BEB on Hartree–Fock's levels": 14.7, "BEB on G₀W₀'s levels": 17.0}, {"member": "Ru(acac)(CO)2 (X = acac, acetylacetonato)", "BEB on Hartree–Fock's levels": 23.5, "BEB on G₀W₀'s levels": 28.0}, {"member": "Ru(Me-amd)(CO)2 (X = Me-amd, N,N'-dimethylacetamidinato)", "BEB on Hartree–Fock's levels": 24.2, "BEB on G₀W₀'s levels": 28.5}], "agreement": {"BEB on G₀W₀'s levels against BEB on Hartree–Fock's levels": {"on_each_member's_sign": {"agree": 11, "disagree": 0}, "on_each_pair's_order": {"agree": 54, "disagree": 0, "too_close_to_tell": 1}, "mean_difference": 3.11, "mean_absolute_difference_as_percent_of_the_mean_size": 17.9, "mean_absolute_difference_in_changes_between_members_as_percent_of_their_mean_size": 19.8}}}, {"quantity": "the mean static electronic polarisability, in Å³", "methods_and_checks": ["ωB97M-V without its VV10 term, in PySCF, with all electrons in x2c-TZVPPall and diffuse functions. The polarisability is the electronic part alone, from the dipole in small static fields. The check that follows covers only the members that are marked as within it. On 16 measured polarisabilities (of hydrides, halides, three metallocenes and OsO4), ωB97M-V is off by a mean of 0.31 Å³ (3.6%), which passes the limit of 6% that was set beforehand, as do its trends."], "members": [{"member": "RuCp(CO)2 (X = Cp)", "ωB97M-V": 17.5}, {"member": "Ru(EtCp)(CO)2 (X = EtCp, ethylcyclopentadienyl)", "ωB97M-V": 21.0}, {"member": "Ru(allyl)(CO)2 (X = allyl, allyl)", "ωB97M-V": 15.3}, {"member": "RuH(CO)2 (X = H)", "ωB97M-V": 10.8}, {"member": "RuMe(CO)2 (X = Me)", "ωB97M-V": 12.2}, {"member": "RuEt(CO)2 (X = Et)", "note": "RuEt(CO)2 has 1 further Ru–H contact at a bonding distance (1.87 Å).", "ωB97M-V": 13.9}, {"member": "RuF(CO)2 (X = F)", "ωB97M-V": 9.25}, {"member": "RuBr(CO)2 (X = Br)", "ωB97M-V": 13.4}, {"member": "RuI(CO)2 (X = I)", "ωB97M-V": 15.8}, {"member": "Ru(acac)(CO)2 (X = acac, acetylacetonato)", "ωB97M-V": 20.5}, {"member": "Ru(Me-amd)(CO)2 (X = Me-amd, N,N'-dimethylacetamidinato)", "ωB97M-V": 19.7}]}]}